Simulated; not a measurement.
{"formula": "CsRb(O2)Cl", "space_group": "Cm", "property": "relaxed structure and formation energy", "method": {"name": "r²SCAN+rVV10", "program": "dft"}, "notes": ["A learned potential took the relaxation's first steps, and DFT finished it. No distortion of lower symmetry was looked for, except any that an order of spins or orbitals brings, so the crystal may be unstable against one.", "The hull is built from a list of measured and predicted phases of these elements, in the same method. Most of those were relaxed by a learned potential and then loosely by DFT, which in a few left the potential's cell as it was.", "The formation energy is relative to bcc Cs, bcc Rb, Cl₂ molecules and O₂ molecules.", "Our list of phases has no other structure of this formula, so none was compared.", "Where the moments lie on non-metals, the gap in r²SCAN+rVV10 can be far narrower than a hybrid functional's.", "r²SCAN+rVV10 can choose the wrong magnetic order, or give one to a crystal that really has none."], "caution": "Some of these results are doubtful; see the notes after them.", "structure": {"cell": {"a": 7.681, "b": 4.903, "c": 7.883, "beta": 107.05}, "sites": [["Cs", "2a", 0, 0, 0], ["Rb", "2a", 0.4518, 0, 0.5278], ["Cl", "2a", 0.7307, 0, 0.2815], ["O", "4b", 0.2218, 0.1357, 0.7487]], "relaxed_in": "r²SCAN+rVV10", "before_relaxation": {"source": "a calculated one from the Alexandria database", "space_group": "Cm", "cell": {"a": 7.906, "b": 5.048, "c": 8.023, "beta": 106.72}, "sites": [["Cs", "2a", 0, 0, 0], ["Rb", "2a", 0.4504, 0, 0.5238], ["Cl", "2a", 0.7285, 0, 0.2773], ["O", "4b", 0.2234, 0.1341, 0.7498]]}}, "values": {"formation_energy_eV_per_atom": -1.503, "energy_above_hull_meV_per_atom": 28, "cohesive_energy_eV_per_atom": 3.23, "band_gap_eV": 0.77, "gap_is_direct": false, "least_direct_gap_eV": 0.99, "density_g_per_cm3": 3.34, "volume_Å3_per_atom": 28.38, "magnetic_order": "ferromagnetic", "kind_of_order_is_decided_in_this_method": false, "net_moment_μB_per_formula_unit": 1.0, "dimensions_of_bonding": 3, "is_polar": true, "nearest_neighbours_Å": {"O–O": 1.33, "Rb–O": 2.9, "Cs–O": 3.03, "Rb–Cl": 3.28}, "neighbours": {"Cs": "4 O (2 at 3.03 and 2 at 3.04 Å) and 3 Cl (2 at 3.43 and 1 at 3.45 Å) [2 more O at 3.97 Å]", "Rb": "4 O at 2.90 Å and 3 Cl (2 at 3.28 and 1 at 3.29 Å)", "Cl": "3 Rb (2 at 3.28 and 1 at 3.29 Å) and 3 Cs (2 at 3.43 and 1 at 3.45 Å)", "O": "1 O at 1.33 Å, 2 Rb at 2.90 Å and 2 Cs at 3.03 and 3.04 Å"}, "lowest_mixture_of_other_formulas": [{"formula": "RbO2", "space_group": "Immm", "share_of_atoms": 0.6, "formation_energy_eV_per_atom": -0.992, "structure_is_by_analogy": true}, {"formula": "CsCl", "space_group": "Pm-3m", "share_of_atoms": 0.4, "formation_energy_eV_per_atom": -2.341, "structure_is_from": "the Materials Project"}], "energy_above_that_mixture_meV_per_atom": 28}, "notes_on_the_results": {"notes": ["Another state ties with parallel spins, which are shown by convention.", "The lowest orders that were compared lie within 1 meV per magnetic atom of each other, so in this method the crystal would order only below about 10 K, if at all, unless other pairs of spins couple more strongly.", "The magnetic order is undecided, since the lowest states are too close to rank with confidence.", "The gap depends on the order: in r²SCAN+rVV10 and on the same k-points, another state, with opposed spins and no net moment, has a gap that is 0.22 eV wider.", "The band gap is indirect, from the zone-boundary point k = (1, 0, 0) to Γ. Both edges of the gap belong to the minority spin. The least direct gap within one spin lies at the zone-boundary point k = (1, 0, 0). Here k is in the reciprocal axes of the conventional cell."], "on_the_method": {"known_error": "On compounds with a large volume per atom in our tests, it missed measured formation enthalpies by 0.06 eV per atom and volumes by 1.7% on average. Its competing phases and elements may have used any of our builds. Put on one zero, their energies agreed within 0.13 meV per atom in nine of ten, but about one magnetic run in fifty ended in another state."}}, "run_times": {"relaxation_and_ground_state": ["The learned potential PET-MAD, first guess at the structure, which DFT may not use (5 atoms): 14 s on 4 vCPUs (AMD EPYC).", "r²SCAN+rVV10 single point, 7 runs (5 atoms): from 6 s (147 k-points, light settings) to 19 s (256 k-points, spin-polarised) on 4 vCPUs (AMD EPYC), summing to 80 s.", "r²SCAN+rVV10 single point, 5 runs (10 atoms, spin-polarised): from 6 s (128 k-points) to 10 s (72 k-points, light settings) on 16 vCPUs, summing to 41 s.", "r²SCAN+rVV10 relaxation (5 atoms, 120 k-points, spin-polarised, 6 steps): 8 s on 16 vCPUs (AMD EPYC).", "r²SCAN+rVV10 single point with band energies, 2 runs (5 atoms, 256 k-points, spin-polarised): 12 s (bands at 27 k-points) and 14 s (bands at 229 k-points) on 16 vCPUs (Intel Xeon).", "Together these used 26 vCPU-minutes."]}}